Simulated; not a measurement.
{"formula": "NbV8W3", "space_group": "P3m1", "property": "optical response and colour of a metal", "method": {"name": "r²SCAN", "program": "our DFT code", "known_error": "In our tests on 21 metals, its reflectance near 633 nm missed the measured one by 4 percentage points in the median, but by 19 to 28 in copper, TiN and AuAl₂, and in an earlier test by 38 in VN."}, "notes": ["The spectrum is that of independent particles, without local fields or spin–orbit coupling. The free electrons' damping isn't calculated, but taken as 0.1 eV. The transitions between bands are smeared by 0.1 eV, and their lifetimes, which would smooth peaks and dips, are left out.", "A reflectance is a flat surface's at normal incidence, and the colour is that of its mirror reflection in daylight. They and ε are means over polarisations. The film is free-standing and has that mean ε, and the sunlight is AM1.5G. The sphere is far smaller than the wavelength, and a value for a range is a mean over photon energy.", "The lowest plasmon is taken as the first energy at which ε₁ rises through zero with an ε₂ under 2, or under 5 if that zero is sharp. The strongest peak of energy loss can lie far higher. Over 8 eV ε₁ often grazes zero, so the plasmon can be many eV wide, and another zero could have counted. Its energy hasn't been tested against measurement."], "structure": {"cell": {"a": 4.959, "c": 8.074}, "sites": [["Nb", "1a", 0, 0, 0], ["V", "1b", "1/3", "2/3", 0.0613], ["V", "1b", "1/3", "2/3", 0.5605], ["V", "3d", 0.1641, 0.8359, 0.3139], ["V", "3d", 0.5027, 0.4973, 0.8082], ["W", "1a", 0, 0, 0.62], ["W", "1c", "2/3", "1/3", 0.1241], ["W", "1c", "2/3", "1/3", 0.5002]], "relaxed_in": "r²SCAN", "starting_structure": "a calculated one from the Alexandria database"}, "values": {"unscreened_plasma_energy_of_free_electrons_eV": 3.32, "least_unscreened_plasma_energy_over_polarisations_eV": 2.8, "polarisation_of_plasmon_and_onset": "across c", "lowest_plasmon_eV": 22.64, "interband_onset_eV": null, "reflectance_percent": {"450 nm": 63, "550 nm": 60, "633 nm": 60, "650 nm": 60}, "permittivity_at_633_nm": {"ε1": 8.5, "ε2": 37}, "interband_ε2": {"0.5 eV": 47, "0.75 eV": 44, "1 eV": 44, "1.25 eV": 41, "1.5 eV": 40, "2 eV": 36, "3 eV": 21, "5 eV": 18}, "colour_CIELAB": {"L*": 82, "a*": 0, "b*": -2, "C*": 2}, "sunlight_absorbed_by_an_opaque_piece_percent": 39, "daylight_through_a_10_nm_film_percent": 11, "width_of_hyperbolic_range_eV": 0.0, "absorption_of_a_small_sphere_in_water_um2_per_um3": {"400 to 700 nm": 8.6, "700 to 1350 nm": 2.9}, "mean_interband_ε2_from_800_to_2500_nm": 43}, "ground_state": {"method": "r²SCAN", "program": "our DFT code", "energy_above_hull_meV_per_atom": 25, "magnetic_order": "none"}, "repeats": [{"of": "a metal's optical spectrum", "report": ["Where the record gives no value, any figure that this repeat has for it isn't a value either.", "Optical spectrum by independent particles, in VASP with r²SCAN, on the structure that r²SCAN relaxed in our DFT code, without local fields or spin–orbit coupling. It takes from our DFT code what the highest bands add to ε₁. The free electrons' damping isn't calculated, but taken as 0.1 eV. VASP smears the transitions by 0.25 eV, against 0.1 in our DFT code, so more of the lowest ones' absorption can show at 0.5 eV.", "The free electrons' plasma energy is 3.23 eV (3.5 across c and 2.7 along c). The plasmon is given for light polarised across c, where the crystal conducts best. That polarisation's ε₁ first rises through zero at 0.44 eV, but with an ε₂ of 68 that is too damped to count as a plasmon. The lowest zero that is sharp, or has little loss, is the plasmon at 22.60 eV.", "The transitions between bands give a mean ε₂ of 52 at 0.5 eV, 42 at 1 eV, 36 at 2 eV, 22 at 3 eV and 19 at 5 eV. Up to 8 eV, it has a peak of 25 at 4.6 eV. For light polarised across c, their ε₂ is already over 1 at 0.3 eV, the lowest energy that is looked at, so no onset is given. A clear window, in which it stays under 1 just above the plasmon, is looked for only where the plasmon lies under 5 eV.", "At 633 nm (1.96 eV) the mean ε is 9.1 + 37i, which carries no surface plasmon at this wavelength, so that the quality −ε₁/ε₂ counts as 0, and a flat surface reflects 60%, as a mean over polarisations.", "It reflects 61% at 450 nm, 60% at 550 nm and 60% at 650 nm. In daylight that is a lightness L* of 82, with a* = 0 (red is positive and green negative) and b* = −1 (yellow is positive and blue negative), for a chroma of 1.", "An opaque piece absorbs 39% of sunlight (AM1.5G), and a free film 10 nm thick, with its ε averaged over directions, would pass 11% of daylight.", "A sphere of it in water, far smaller than the wavelength, has a cross-section for absorption, in μm² for each μm³, of 8.6 from 400 to 700 nm and 2.9 from 700 to 1350 nm, as means over photon energy. It has no strong, clear peak between 0.5 and 5 eV, but rises to 24 by 5 eV. The sphere's plasmon needs ε₁ near −3.5 and a small ε₂.", "From 800 to 2500 nm the transitions between bands give a mean ε₂ of 43. Within that range their ε₂ is 52 at 0.5 eV, 44 at 0.75 eV, 42 at 1 eV, 41 at 1.25 eV and 39 at 1.5 eV.", "From 2.44 eV to 2.64 eV, ε₁ is negative for one polarisation and positive for another, and that is the widest of several such stretches. But to count as hyperbolic it has to be larger in size than ε₂ in both, and no such range is 0.05 eV wide. Within that stretch it comes nearest at 2.53 eV, where ε is −2.2 + 33i across c and 2.1 + 32i along c.", "These values are from the mean of the spectra on several k-meshes, whose plasma energies are 3.2, 3.3 and 3.3 eV."]}], "notes_on_the_results": {"notes": ["The free electrons' plasma energy is 3.32 eV (3.6 across c and 2.8 along c). The plasmon is given for light polarised across c, where the crystal conducts best. That polarisation's ε₁ first rises through zero at 0.48 eV, but with an ε₂ of 65 that is too damped to count as a plasmon. The lowest zero that is sharp, or has little loss, is the plasmon at 22.64 eV.", "Up to 8 eV, the mean ε₂ of the transitions between bands has a local peak of 28 at 4.6 eV. For light polarised across c, the ε₂ of the transitions between bands is already over 1 at 0.3 eV, the lowest energy that is looked at, so no onset is given. A clear window, in which it stays under 1 just above the plasmon, is looked for only where the plasmon lies under 5 eV.", "Between 0.5 and 5 eV, a small sphere of it in water absorbs with its most prominent peak at 3.48 eV, where its cross-section for each volume is 22 μm² per μm³ and ε is 0.05 + 15i for the polarisation that absorbs most. The sphere's plasmon needs ε₁ near −3.5 and a small ε₂.", "From 2.44 eV to 2.62 eV, ε₁ is negative for one polarisation and positive for another, and that is the widest of several such stretches. But to count as hyperbolic it has to be larger in size than ε₂ in both, and no such range is 0.05 eV wide. Within that stretch it comes nearest at 2.53 eV, where ε is −3.5 + 35i across c and 3.6 + 33i along c."]}, "run_times": {"this_property": ["Our DFT code, r²SCAN single point with independent-particle optics (12 atoms, 450 k-points, 196 bands, k·p interpolation between the k-points): 3.6 min on 4 vCPUs (AMD EPYC)."]}}